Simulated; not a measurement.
{"formula": "Ba3Ca4Sn4", "space_group": "Immm", "property": "Mössbauer parameters", "of": {"nucleus": "119Sn"}, "method": {"name": "r²SCAN", "program": "dft", "known_error": "In our tests its isomer shifts missed 27 measured ones by 0.12 mm/s on average, and its splittings were typically a quarter off, and too large for tin(II)."}, "notes": ["The parameters are for atoms at rest. Velocities are for the γ ray of 23.87 keV. The splitting has the sign of eQVzz, for the excited level's tabulated quadrupole moment Q of −132 mb (Stone, IAEA, INDC(NDS)-0833, 2021). A site's number counts its element's sites in the structure's order.", "The isomer shift is against CaSnO₃ or SnO₂, from the density at the nucleus by a straight line that is fitted to the measured shifts of 27 sites. How well it ranks similar crystals hasn't been tested.", "Spin–orbit coupling is left out, which can move the gradients at and beside Sn. In our tests it moved some heavy elements' by next to nothing, and Bi's in Bi₂Se₃ by over half."], "caution": "The crystal's structure or ground state is in some doubt; see the notes after the results.", "structure": {"cell": {"a": 5.335, "b": 8.456, "c": 17.888}, "sites": [["Ba", "2a", 0, 0, 0], ["Ba", "4j", 0.5, 0, 0.3899], ["Ca", "8l", 0, 0.2907, 0.326], ["Sn", "4h", 0, 0.1799, 0.5], ["Sn", "4i", 0, 0, 0.2109]], "relaxed_in": "r²SCAN", "starting_structure": "a calculated one from the Alexandria database"}, "values": {"sites": {"Sn1": {"isomer_shift_mm_per_s": 1.91, "quadrupole_splitting_mm_per_s": -2.1, "Vzz_1e21_V_per_m2": 25.3, "asymmetry": 0.13, "Vzz_axis": "along b (towards a neighbouring Sn)"}, "Sn2": {"isomer_shift_mm_per_s": 1.79, "quadrupole_splitting_mm_per_s": 0.24, "Vzz_1e21_V_per_m2": -2.65, "asymmetry": 0.75, "Vzz_axis": "along a"}}, "mean_isomer_shift_mm_per_s": 1.85}, "ground_state": {"method": "r²SCAN", "program": "dft", "energy_above_hull_meV_per_atom": 12, "magnetic_order": "none"}, "notes_on_the_results": {"notes": ["By Löwdin's projections, Sn1's valence shell holds 1.41 s and 3.23 p electrons, of which the p orbital along the axis of Vzz holds 0.83 electrons, and the two across it 1.20 each on average; Sn2's valence shell holds 1.44 s and 3.68 p electrons, of which the p orbital along the axis of Vzz holds 1.25 electrons, and the two across it 1.22 each on average. These counts move charge from anions to cations, so they compare only between sites with like neighbours, and to about 0.03 electron. In our tests such counts followed large changes of a gradient, but not always those of about 10%. In a few test crystals an s electron was worth about +3.6 mm/s of shift, and a p electron −0.4.", "The remaining notes are on the crystal's structure and ground state.", "In r²SCAN, a gap as narrow as this crystal's is often half the real one, or less."]}, "run_times": {"this_property": ["r²SCAN single point with electric field gradients (11 atoms, 120 k-points): 15 s on 4 vCPUs (AMD EPYC).", "r²SCAN single point (11 atoms, 120 k-points): 22 s on 4 vCPUs (AMD EPYC).", "Together these used 2.5 vCPU-minutes."]}}